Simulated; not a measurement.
{"formula": "RbKSiSeS2", "space_group": "C2/m", "property": "effective masses", "method": {"name": "r²SCAN+rVV10 without spin–orbit coupling or phonons, as the bare bands' conductivity masses, averaged over each edge's carriers at 300 K", "program": "The DFT code and BoltzTraP2 26.3.1", "known_error": "In our tests against HSE06 with spin–orbit coupling, r²SCAN's mean masses were 8% off for the electrons of 12 semiconductors and 13% off for the holes of nine, which were mostly too light."}, "notes": ["A carrier's mass is the harmonic mean over directions.", "The distance to the next band is the least at one k-point, among the states within 0.1 eV of the edge.", "Coordinates of k are in the reciprocal axes of the conventional cell.", "The remaining notes are on the crystal's structure and ground state.", "The gap in r²SCAN+rVV10 is typically 20 to 30% too narrow, by our tests."], "values": {"electron_mass_mₑ": 0.93, "electron_masses_by_direction_mₑ": {"at 16° from [101]": 0.66, "along b": 0.73, "at 7° from [10−1]": 3.0}, "electron_density_of_states_mass_mₑ": 1.1, "effective_density_of_conduction_states_at_300_K_per_cm3": 3e+19, "conduction_bottom_at": "zone-boundary point k = (1, 0, −0.5)", "distance_to_the_next_conduction_band_eV": 0.87, "hole_mass_mₑ": 1.9, "hole_masses_by_direction_mₑ": {"along b": 1.3, "at 22° from the normal to the ab plane": 1.7, "along [10−1]": 5.7}, "hole_density_of_states_mass_mₑ": 2.4, "effective_density_of_valence_states_at_300_K_per_cm3": 9.2e+19, "valence_top_at": "Γ", "distance_to_the_next_valence_band_eV": 0.06}, "structure": {"cell": {"a": 13.398, "b": 6.809, "c": 9.599, "beta": 127}, "sites": [["Rb", "4i", 0.1908, 0, 0.8057], ["K", "4i", 0.414, 0, 0.6418], ["Si", "4i", 0.117, 0, 0.1823], ["Se", "4i", 0.3032, 0, 0.2359], ["S", "4g", 0, 0.2383, 0], ["S", "4i", 0.117, 0, 0.3976]], "relaxed_in": "r²SCAN+rVV10", "starting_structure": "a calculated one from the Open Quantum Materials Database"}, "ground_state": {"method": "r²SCAN+rVV10", "program": "dft", "energy_above_hull_meV_per_atom": 3, "magnetic_order": "none"}, "run_times": {"this_property": ["r²SCAN+rVV10 single point with band energies, 5 runs (12 atoms, 36 k-points): from 10 s (bands at 46 k-points) to 23 s (bands at 320 k-points) on 16 vCPUs (Intel Xeon), summing to 80 s.", "BoltzTraP2, band interpolation and Boltzmann transport (12 atoms, 6 bands, 559 irreducible k-points): 4 s on 4 vCPUs (AMD EPYC).", "Together these used 22 vCPU-minutes."]}}